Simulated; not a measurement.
{"reaction": "[Ga(NH₃)₂(H₂O)₄]³⁺ + NH₃ ⇌ [Ga(NH₃)₃(H₂O)₃]³⁺ + H₂O", "what": "Binding of NH₃, to give Ga(III) with 3 × ammonia, at a net charge of +3", "ligand": {"name": "ammonia", "as_a_neutral_molecule": "NH₃", "SMILES_without_its_movable_protons,_and_with_its_donors_numbered": "[NH3:1]"}, "about": "An equilibrium in water at 25 °C and infinite dilution, of the sort that decides what wet etches, cleans and polishes dissolve and keep in solution. A complex here has one central atom, and is given in its lowest form found, with whatever number of bound waters that has. Ions and ligands are crossed to fill series, so many of these species would really precipitate, polymerise or react further, or form too slowly to be seen, and none of that is considered.", "series": ["Binding of NH₃, to give M(III) with 3 × ammonia, at a net charge of +3", "Binding of L, with a charge of 0, to give Ga(III) with 3 × L, at a net charge of +3", "Binding of NH₃, to give Ga(III) with n × ammonia, at a net charge of +3"], "method": {"solvent": "There are two models of the water, both inside a continuum. The fuller one gives each solute 12 explicit outer waters, beyond any that are bound to its centre. The other has no outer waters. The continuum has no hydrogen bonds, and hydrates small or highly charged ions too weakly, so without outer waters a reaction that neutralises charge is often too favourable by many powers of ten.", "structures": "The learned potential OrbMol-v2, with a cheap continuum and corrections from DFT, searched the number of bound waters, the donors, the protons' places, the shape and the conformation. The lowest forms were then relaxed in B3LYP-D4 by PySCF, in C-PCM water with SMD's radii, with def2-SVP on H to F, def2-TZVP on heavier atoms (less the main groups' f functions), and diffuse functions on N, chalcogens and halogens. They were ranked by their free energy in ωB97M-V, the main method, less 8 kJ/mol for each bound water, which is our estimate of its gain from outer waters. The lowest was given outer waters, as were any close second and any likely form with one or two more bound waters, which may last only among outer ones. The lowest of those was then taken, by that method and the potential's vibrations, or by DFT's own where those were in doubt. It's used in every method. The model with no outer waters uses the form from which that cluster was begun, which needn't be its own lowest. Except under its clusters, a species is described below as it is with no outer waters.", "outer_waters": "The learned potential searched about 250 arrangements of the outer waters on that form, and B3LYP-D4 relaxed the whole of the likeliest cluster in which the solute keeps its protons and ligands. Its vibrations are from one-sided differences of DFT's forces, less the potential's estimate of their anharmonic error. A solute X has the chemical potential of X(H₂O)₁₂, less that of (H₂O)₁₂ at a twelfth of the liquid's concentration. One minimum so stands for the liquid's many arrangements. Bound waters may come off as it relaxes, which leaves more than 12 outer ones, and those further ones are subtracted at water's own chemical potential. The solute's conformation isn't searched again among the waters, so it may keep an inner hydrogen bond that they would really open. A free ligand, or an ion with only water's ligands, usually has the mean of two or three independent searches. Any CCSD(T) value with outer waters is ωB97M-V's, plus what CCSD(T) changes in the reaction without them, in which each proton is for this counted as H₃O⁺ less H₂O. There is none if a species has another form among the waters.", "free_energies": "All methods share the terms for nuclear motion: a rigid rotor with B3LYP-D4's unscaled harmonic vibrations, from differences of its forces, with Grimme's free-rotor entropy for modes under about 100 cm⁻¹. Small imaginary wavenumbers, which waters' nearly free turns often give, count as real. The terms include the spin's multiplicity and the symmetry number, which for a complex and its clusters is that of its donors on the nearest ideal polyhedron, halved if it's chiral and its ligand isn't. A linear complex has the whole molecule's, if that is larger. Other forms, conformers and orbital degeneracy aren't counted. Solutes are at 1 mol/L, and water is the pure liquid.", "energies": "Final energies are single points by PySCF, in the def2-TZVPD basis with density fitting, in SMD's continuum of water at 25 °C, with SMD18's radii for Br and I and at least 2 Å for each metal. Elements past Kr have def2's scalar-relativistic core potentials, and there is no other relativity, no spin–orbit coupling and no counterpoise correction. The second continuum is C-PCM, with 1.2 times the van der Waals radii (1.32 Å for H, and at least 2.4 Å for metals) and no surface tensions. The values in a vacuum are on the same structures. There most ions with two or more negative charges don't bind their last electrons, which only the basis holds in. CCSD(T) is a composite estimate of its basis limit in a vacuum, with ωB97M-V's solvation energy added: Hartree–Fock in quadruple zeta, MP2's correlation extrapolated from triple and quadruple zeta (both by PySCF), and Psi4's DLPNO-CCSD(T) less its local MP2 in triple zeta, with its normal cut-offs, but for a tight one on pairs and looser ones on triples. The bases are jun-cc-pV(n+d)Z for H, B to F and Al to Cl, cc-pwCVnZ for the d block, and aug-cc-pwCVnZ less its highest diffuse shell for the heavier p block, with core potentials from Cu on. The d block's outer cores and the heavier p block's d shells are correlated, and other cores are frozen. On 14 small reactions of ours, the local approximation was 0.014 eV (0.6% of their mean size) from canonical CCSD(T) on average, and at most 0.04 eV (3%), and bound every complex a little too weakly.", "water": "With outer waters, a water molecule's chemical potential is the step from (H₂O)₁₂ to (H₂O)₁₃, by the means of about 16 searches of each. Without them, it's that of one molecule in the continuum, at 55.34 mol/L.", "properties": "Charges, spins and Wiberg's bond orders are of ωB97M-V's orbitals in SMD, in intrinsic atomic orbitals that are built on the free atoms' Hartree–Fock orbitals. The frontier levels are that calculation's too, where the lowest empty one is often a diffuse state, and the dipole is about the centre of mass.", "tests": "Of 464 species that were searched again with twice the starts, 13 came out over 14 kJ/mol lower with outer waters, which is 2.5 powers of ten in a constant, and 13 as much higher. The largest fall was 25 kJ/mol. Of 925 searches of outer waters on ions that had several, 1 ended over 25 kJ/mol above their middle one, or the lower of two. Such a stray is left out, but wouldn't be noticed in a complex with a ligand, which nearly always has only one. In 189 reactions with no outer waters, ωB97M-V/def2-QZVPPD was 2.9 kJ/mol from the main method on average (4.2% of their free energies' mean size). In 189 reactions with no outer waters, ωB97M-V by Psi4 was 0.9 kJ/mol from the main method on average (1.3% of their free energies' mean size).", "runs": "The runs below include those on rival forms, whose warnings needn't apply to the forms that are used."}, "results": [{"model": "with 12 outer waters", "equation": "[Ga(NH₃)₂(H₂O)₄]³⁺ + NH₃ ⇌ [Ga(NH₃)₃(H₂O)₃]³⁺ + H₂O", "known_error": "Against 553 binding constants that were measured, or follow from measured constants, ωB97M-V's values with 12 outer waters were 2.5 powers of ten off on average (50% of their mean size), with a mean error of +1.8. The other methods' average misses were: PBE0-D3(BJ) 3.3, r²SCAN-D4 2.9, CCSD(T) 2.5 (on 131). Between like-charged cases that differ only in the ion or the ligand, the 2741 changes were off by 67% of their measured mean size, and 92% of the 1754 of a power of ten or more had the right sign. Within one oxidation state, the 2708 changes were off by 67% of their measured mean size, and 92% of the 1736 of a power of ten or more had the right sign. The check of ωB97M-V, whose marks were 2 powers of ten, 50% and 85%, was missed. For the 270 with a ligand that we class, like this one, as binding by one donor, the mean error was +0.3, with a standard deviation of 1.9. For the 7 with this ion, the mean error was +3.3, with a standard deviation of 3.2. For the 23 with this ligand, the mean error was +1.3, with a standard deviation of 1.1. Too few have this case's charges to give an error for those.", "scatter": "Independent searches of one solute's outer waters scatter by about 6 kJ/mol, which here is a standard deviation of about 1.5 in the value.", "log₁₀ K of binding": {"ωB97M-V": 3.6, "PBE0-D3(BJ)": 3.7, "r²SCAN-D4": 2.4, "CCSD(T)": 4.0}, "agreement": "The 4 methods agree in sign, and span 1.6, or 44% of ωB97M-V's value. They share the structures and the model of the water, whose errors aren't in that spread."}, {"model": "with no outer waters", "equation": "[Ga(NH₃)₂(H₂O)₄]³⁺ + NH₃ ⇌ [Ga(NH₃)₃(H₂O)₃]³⁺ + H₂O", "known_error": "Against 553 binding constants that were measured, or follow from measured constants, ωB97M-V's values with no outer waters were 9.3 powers of ten off on average (185% of their mean size), with a mean error of +9.3. The other methods' average misses were: PBE0-D3(BJ) 10.0, r²SCAN-D4 10.1, LC-ωPBE-D3(BJ) 10.4, CCSD(T) 9.1 (on 188). Between like-charged cases that differ only in the ion or the ligand, the 2741 changes were off by 121% of their measured mean size, and 93% of the 1754 of a power of ten or more had the right sign. Within one oxidation state, the 2708 changes were off by 120% of their measured mean size, and 93% of the 1736 of a power of ten or more had the right sign. The check of ωB97M-V, whose marks were 2 powers of ten, 50% and 85%, was missed. For the 270 with a ligand that we class, like this one, as binding by one donor, the mean error was +6.9, with a standard deviation of 5.1. For the 7 with this ion, the mean error was +16.2, with a standard deviation of 8.6. For the 23 with this ligand, the mean error was +3.0, with a standard deviation of 1.5. Too few have this case's charges to give an error for those.", "log₁₀ K of binding": {"ωB97M-V": 6.1, "PBE0-D3(BJ)": 6.9, "r²SCAN-D4": 6.2, "LC-ωPBE-D3(BJ)": 7.1, "CCSD(T)": 6.5}, "agreement": "The 5 methods agree in sign, and span 1.0, or 16% of ωB97M-V's value. They share the structures and the model of the water, whose errors aren't in that spread.", "in_another_continuum": {"ωB97M-V in C-PCM": 6.4}}], "free_energy's_parts_kJ_per_mol": {"ωB97M-V energy in a vacuum": -57.0, "ωB97M-V SMD solvation": 6.7, "B3LYP-D4 nuclear motion, with spin and symmetry": 15.7, "total with no outer waters": -34.6, "ωB97M-V change to the model with outer waters": 13.9, "total with 12 outer waters": -20.7}, "species": [{"species": "[Ga(NH₃)₂(H₂O)₄]³⁺", "spin": "singlet", "coordination_number": 6, "shape": "octahedral", "opposite_each_other": ["H₂O and H₂O", "H₂O and NH₃", "H₂O and NH₃"], "bonds_to_the_centre": [{"donor": "NH₃", "B3LYP-D4_lengths_Å": [2.024, 2.025], "ωB97M-V_bond_orders": [0.49, 0.48]}, {"donor": "H₂O", "B3LYP-D4_lengths_Å": [2.038, 2.039, 2.047, 2.051], "ωB97M-V_bond_orders": [0.38, 0.38, 0.38, 0.37]}], "ωB97M-V_charges_e": {"Ga": 1.38, "NH₃, on average": 0.33, "H₂O, on average": 0.24}, "most_positive_proton": {"on": "O", "ωB97M-V_charge_e": 0.454, "B3LYP-D4_bond_length_Å": 0.974}, "ωB97M-V_levels_eV": {"highest filled": -12.607, "lowest empty": 0.121}, "ωB97M-V_dipole_D": 3.95, "ωB97M-V_SMD_solvation_energy_kJ_per_mol": -1925.1, "CCSD_T1_diagnostic": 0.0096, "B3LYP-D4_zero_point_energy_kJ_per_mol": 471.5, "symmetry_number": 2, "searched": {"relaxations by the learned potential": 352, "constitutions ranked by DFT": 10, "forms that DFT began to relax": 10}, "its_clusters_with_outer_waters": [{"hydrogen_bonds_given_to_the_outer_waters": 11, "hydrogen_bonds_taken_from_them": 2, "ωB97M-V_charge_on_them_e": 0.74, "B3LYP-D4_bonds_to_the_centre_Å": {"NH₃": [2.05, 2.05], "H₂O": [2.004, 2.018, 2.049, 2.054]}, "ωB97M-V_chemical_potential_less_that_with_no_outer_waters_kJ_per_mol": -56.8}]}, {"species": "NH₃", "spin": "singlet", "most_positive_proton": {"on": "N", "ωB97M-V_charge_e": 0.304, "B3LYP-D4_bond_length_Å": 1.023}, "ωB97M-V_most_negative_donor's_charge_e": -0.91, "ωB97M-V_levels_eV": {"highest filled": -10.225, "lowest empty": 1.528}, "ωB97M-V_dipole_D": 2.06, "ωB97M-V_SMD_solvation_energy_kJ_per_mol": -13.8, "CCSD_T1_diagnostic": 0.0081, "B3LYP-D4_zero_point_energy_kJ_per_mol": 88.7, "symmetry_number": 3, "searched": {"relaxations by the learned potential": 88, "constitutions ranked by DFT": 1, "forms that DFT began to relax": 1}, "its_clusters_with_outer_waters": [{"hydrogen_bonds_given_to_the_outer_waters": 0, "hydrogen_bonds_taken_from_them": 1, "ωB97M-V_charge_on_them_e": -0.11, "ωB97M-V_chemical_potential_less_that_with_no_outer_waters_kJ_per_mol": 13.4}, {"hydrogen_bonds_given_to_the_outer_waters": 0, "hydrogen_bonds_taken_from_them": 1, "ωB97M-V_charge_on_them_e": -0.12, "ωB97M-V_chemical_potential_less_that_with_no_outer_waters_kJ_per_mol": 7.4}, {"hydrogen_bonds_given_to_the_outer_waters": 1, "hydrogen_bonds_taken_from_them": 1, "ωB97M-V_charge_on_them_e": -0.1, "ωB97M-V_chemical_potential_less_that_with_no_outer_waters_kJ_per_mol": 12.0}]}, {"species": "[Ga(NH₃)₃(H₂O)₃]³⁺", "spin": "singlet", "coordination_number": 6, "shape": "octahedral", "opposite_each_other": ["H₂O and NH₃", "H₂O and NH₃", "H₂O and NH₃"], "bonds_to_the_centre": [{"donor": "NH₃", "B3LYP-D4_lengths_Å": [2.035, 2.035, 2.036], "ωB97M-V_bond_orders": [0.47, 0.47, 0.47]}, {"donor": "H₂O", "B3LYP-D4_lengths_Å": [2.08, 2.083, 2.085], "ωB97M-V_bond_orders": [0.36, 0.36, 0.36]}], "ωB97M-V_charges_e": {"Ga": 1.35, "NH₃, on average": 0.32, "H₂O, on average": 0.23}, "most_positive_proton": {"on": "O", "ωB97M-V_charge_e": 0.449, "B3LYP-D4_bond_length_Å": 0.974}, "ωB97M-V_levels_eV": {"highest filled": -12.64, "lowest empty": 0.16}, "ωB97M-V_dipole_D": 1.83, "ωB97M-V_SMD_solvation_energy_kJ_per_mol": -1901.4, "CCSD_T1_diagnostic": 0.0094, "B3LYP-D4_zero_point_energy_kJ_per_mol": 509.9, "symmetry_number": 3, "searched": {"relaxations by the learned potential": 352, "constitutions ranked by DFT": 12, "forms that DFT began to relax": 11}, "other_forms": [{"form": "[Ga(NH₃)₃(H₂O)₂]³⁺", "spin": "singlet", "shape": "trigonal bipyramidal", "donors": {"NH₃": 3, "H₂O": 2}, "free_energy_above_it_with_no_outer_waters_kJ_per_mol": {"ωB97M-V": 17.2, "PBE0-D3(BJ)": 13.8, "r²SCAN-D4": 21.5, "LC-ωPBE-D3(BJ)": 11.5}}], "B3LYP-D4_harmonic_wavenumbers_cm⁻¹": "9i 42 86 130 136 139 162 174 179 182 190 196 236 252 279 304 308 380 441 442 468 501 508 582 660 687 688 722 727 733 742 807 840 1287 1288 1292 1574 1575 1577 1578 1579 1584 1618 1631 1642 3433 3434 3438 3535 3536 3537 3541 3542 3543 3720 3723 3726 3790 3792 3793", "B3LYP-D4_atoms_Å": "Ga 0.000 0.000 0.000; N -0.693 0.931 1.674; H -0.283 1.863 1.787; H -1.711 1.055 1.648; H -0.482 0.405 2.528; N -1.201 -1.634 0.177; H -1.246 -2.187 -0.685; H -0.877 -2.263 0.919; H -2.165 -1.372 0.411; N -1.203 1.000 -1.302; H -1.001 2.006 -1.328; H -1.103 0.649 -2.260; H -2.194 0.905 -1.052; O 1.403 -0.958 1.208; O 0.926 -0.923 -1.617; O 1.407 1.521 -0.217; H 1.608 1.829 -1.119; H 1.239 -1.837 -1.494; H 2.021 -1.562 0.761; H 1.949 -0.406 1.796; H 2.269 1.374 0.210; H 1.674 -0.438 -2.008", "its_clusters_with_outer_waters": [{"hydrogen_bonds_given_to_the_outer_waters": 11, "hydrogen_bonds_taken_from_them": 1, "ωB97M-V_charge_on_them_e": 0.67, "B3LYP-D4_bonds_to_the_centre_Å": {"NH₃": [2.046, 2.058, 2.062], "H₂O": [2.035, 2.055, 2.063]}, "ωB97M-V_chemical_potential_less_that_with_no_outer_waters_kJ_per_mol": -41.0}], "the_first_cluster's_B3LYP-D4_atoms_Å": "Ga 0.000 0.000 0.000; N 0.255 1.096 1.709; H 1.186 1.517 1.762; H -0.427 1.868 1.764; H 0.135 0.530 2.562; N -1.866 -0.619 0.610; H -2.171 -1.438 0.079; H -1.876 -0.886 1.598; H -2.577 0.117 0.482; N -0.685 1.584 -1.129; H -0.213 2.450 -0.858; H -0.490 1.444 -2.126; H -1.695 1.747 -1.024; O 0.794 -1.687 0.884; O -0.224 -1.187 -1.663; O 1.871 0.537 -0.592; H 2.244 0.232 -1.461; H 0.348 -1.996 -1.656; H 1.176 -2.328 0.232; H 1.480 -1.542 1.604; H 2.605 0.485 0.088; H -0.048 -0.716 -2.528; O 3.760 -2.780 -2.642; H 3.859 -3.309 -3.450; H 4.599 -2.887 -2.164; O 0.024 -0.689 4.119; H -0.400 -1.525 3.795; H -0.213 -0.606 5.054; O -1.819 3.267 1.859; H -2.148 3.433 2.756; H -1.554 4.140 1.528; O -0.845 -2.963 2.879; H -0.351 -2.679 2.085; H -0.286 -3.670 3.283; O 1.476 -3.229 -1.203; H 1.220 -4.162 -1.246; H 2.325 -3.145 -1.703; O 2.939 -0.176 -2.958; H 3.685 0.384 -3.219; H 3.292 -1.098 -2.911; O 2.412 -1.266 2.929; H 1.675 -1.027 3.541; H 2.785 -2.119 3.250; O 3.700 0.506 1.320; H 3.330 -0.134 1.975; H 4.572 0.159 1.080; O -3.420 1.847 0.117; H -2.981 2.432 0.777; H -4.347 2.124 0.089; O 0.383 0.259 -3.792; H 1.356 0.132 -3.694; H 0.156 -0.065 -4.677; O 3.344 -3.751 3.713; H 3.910 -3.787 4.501; H 3.862 -4.184 3.015; O 0.789 -4.827 4.084; H 0.762 -5.716 3.699; H 1.714 -4.519 3.951"}], "run_times": ["a search by a learned potential (OrbMol-v2, with a cheap continuum), with single points by B3LYP-D4 in C-PCM water in PySCF, 4 runs (3 to 22 atoms): 18 to 209 s each on 8 vCPUs (AMD EPYC, Intel Xeon).", "relaxation of the likeliest forms by B3LYP-D4 in C-PCM water, in PySCF, 4 runs (21 to 22 atoms): 42 to 669 s each on 8 vCPUs (AMD EPYC).", "a search by a learned potential (OrbMol-v2, with a cheap continuum), with single points and forces by B3LYP-D4 in C-PCM water in PySCF, 2 runs (21 to 22 atoms): 275 to 284 s each on 8 vCPUs (AMD EPYC).", "relaxation of the likeliest forms by B3LYP-D4 in C-PCM water, in PySCF, 2 runs (3 to 4 atoms): 17 to 23 s each on 4 vCPUs (AMD EPYC).", "vibrations by B3LYP-D4 in C-PCM water, in PySCF, 2 runs (3 to 4 atoms): 5 to 7 s each on 4 vCPUs (AMD EPYC).", "def2-TZVPD single points in PySCF, in four functionals in SMD water, and in ωB97M-V also in C-PCM and a vacuum, 10 runs (3 to 22 atoms): 11 to 564 s each on 4 vCPUs (AMD EPYC).", "vibrations by B3LYP-D4 in C-PCM water, in PySCF, 3 runs (19 to 22 atoms): 184 to 356 s each on 16 vCPUs (AMD EPYC, Intel Xeon).", "a search of outer waters by a learned potential (OrbMol-v2, with a cheap continuum), 5 runs (40 to 58 atoms): 514 to 919 s each on 32 vCPUs (AMD EPYC, Intel Xeon).", "relaxation with outer waters by B3LYP-D4 in C-PCM water, in PySCF, 5 runs (40 to 58 atoms): 252 to 1,233 s each on 16 vCPUs (AMD EPYC).", "vibrations with outer waters by B3LYP-D4 in C-PCM water, in PySCF, 7 runs (40 to 58 atoms): 763 to 3,390 s each on 32 vCPUs (AMD EPYC, Intel Xeon).", "def2-TZVPD single points in PySCF, in three functionals in SMD water, 2 runs (57 to 58 atoms): 1,152 to 1,348 s each on 16 vCPUs (AMD EPYC, Intel Xeon).", "def2-TZVPD single points in PySCF, in three functionals in SMD water, 3 runs (40 atoms): 663 to 699 s each on 8 vCPUs (AMD EPYC)."]}